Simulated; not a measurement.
{"material": "amorphous Si₈₈Al₁₂ oxide", "nominal_atomic_percent": {"Al": 4.08, "O": 65.99, "Si": 29.93}, "how_its_cells_were_made": "The learned potential PET-MAD-S 1.6 cooled 6 melts of about 100 atoms (starting temperature 4200 to 4500 K) at 92 to 99 K/ps, with its pressure corrected to DFT's, to 45% of their starting temperature, and then to 300 K in a few ps. VASP, in r²SCAN+rVV10 without spin, then relaxed each glass's atoms and volume at 0 K. Springs kept the hot anions from pairing. So fast a quench leaves more disorder than a real glass has, and the composition may really crystallise or unmix.", "cell": "Number 6 of 6. One cell's values scatter about the glass's.", "atoms_in_the_cell": {"Al": 4, "O": 66, "Si": 30}, "structure": {"method": "A learned potential's quench, last relaxed in r²SCAN+rVV10 by our DFT code.", "cubic_cell_side_angstrom": 10.977, "positions_angstrom": {"Al": [[4.47, 3.93, 10.27], [0.44, 3.43, 4.48], [4.42, 1.46, 2.68], [9.18, 9.41, 9.7]], "O": [[10.64, 10.0, 10.47], [6.95, 3.73, 4.15], [0.81, 4.31, 8.12], [0.68, 2.65, 6.0], [5.58, 3.79, 0.55], [6.37, 1.45, 10.57], [3.83, 10.97, 3.36], [4.61, 9.77, 0.34], [7.22, 8.26, 4.68], [3.14, 8.55, 6.76], [10.11, 6.06, 7.17], [2.18, 9.11, 4.45], [8.32, 10.94, 9.38], [3.34, 5.18, 10.4], [9.8, 8.4, 5.62], [7.14, 2.08, 8.19], [5.95, 9.52, 2.69], [3.21, 10.94, 9.3], [4.44, 6.41, 7.62], [8.51, 4.01, 9.45], [0.79, 9.81, 6.64], [5.75, 3.57, 6.35], [7.73, 5.81, 0.31], [1.77, 6.75, 8.03], [5.99, 1.73, 2.11], [1.74, 4.45, 4.13], [10.03, 4.78, 0.57], [9.76, 3.96, 4.48], [8.46, 4.03, 6.9], [3.61, 2.46, 10.11], [4.88, 1.83, 4.59], [1.53, 3.59, 0.68], [7.84, 10.68, 4.15], [9.28, 10.74, 6.5], [5.52, 4.25, 8.73], [3.76, 8.39, 9.23], [7.96, 8.36, 10.43], [9.79, 8.8, 8.2], [4.49, 1.84, 7.85], [3.05, 2.33, 2.26], [10.07, 2.29, 8.12], [10.21, 7.47, 0.91], [1.3, 0.84, 0.82], [5.52, 10.23, 5.24], [3.09, 0.06, 5.95], [3.23, 5.17, 2.06], [1.05, 7.4, 2.92], [8.67, 2.26, 2.98], [8.49, 6.17, 5.2], [5.99, 6.71, 9.66], [0.42, 2.36, 2.8], [7.21, 6.12, 7.46], [3.57, 8.31, 2.26], [3.18, 6.65, 4.23], [5.72, 10.41, 9.01], [5.91, 7.57, 1.06], [8.0, 3.13, 0.81], [10.22, 0.57, 4.15], [9.82, 0.68, 1.39], [4.41, 4.36, 4.23], [10.66, 6.32, 9.56], [1.76, 1.87, 8.25], [1.33, 6.17, 0.6], [9.4, 7.86, 3.2], [8.3, 1.91, 5.48], [0.24, 9.63, 2.03]], "Si": [[6.98, 7.18, 10.87], [1.63, 2.25, 1.57], [10.72, 8.11, 2.3], [6.6, 9.65, 4.15], [3.2, 1.53, 8.89], [0.6, 2.78, 7.58], [8.74, 7.67, 4.66], [4.98, 8.78, 1.61], [8.66, 3.05, 8.17], [6.5, 2.53, 0.83], [8.61, 5.64, 6.72], [4.28, 0.23, 4.88], [6.87, 0.51, 9.4], [2.52, 7.9, 3.43], [4.32, 9.84, 9.72], [5.69, 2.88, 7.76], [10.19, 9.41, 6.81], [5.83, 5.95, 8.29], [0.4, 5.88, 8.2], [3.1, 5.13, 3.67], [10.78, 6.17, 0.17], [3.23, 7.49, 7.96], [8.43, 3.1, 4.34], [8.9, 0.45, 5.11], [8.53, 4.44, 0.06], [0.06, 10.72, 0.83], [5.51, 3.37, 4.78], [2.23, 9.62, 5.97], [2.39, 5.0, 0.7], [10.0, 1.42, 2.78]]}}, "density": {"method": "The volume that VASP's r²SCAN+rVV10 gave after the learned potential's quench.", "known_error": "It was 4% from the measured density (root mean square) in 45 oxide glasses and dense films.", "g_per_cm3": 2.52}, "thermal_conductivity": {"method": "Calculated by the harmonic theory of Allen and Feldman, in r²SCAN+rVV10 without spin, by our plane-wave PAW DFT code. That relaxed the cell's atoms again at its volume, to 0.003 eV/Å, and found its force constants by perturbation theory, at 500 eV and Γ. They were interpolated to 4×4×4 wavevectors, with the long-ranged forces of the Born charges. A mode's diffusivity sums its couplings to the others by the heat flux, and we gave that sum's delta function a Gaussian's standard deviation of 1.5 meV, which is four spacings of the lower half of the modes. The modes have Bose–Einstein statistics, and the structure is frozen at every temperature. Anharmonicity, the long free paths of sound waves, any electrons' heat and a film's interfaces are left out.", "known_error": "It usually reads low, and it failed its check on films. For about 55 bulk oxide glasses at room temperature, it gave a median 0.8 of the measured value, and 0.65 to 1.1 for eight in ten. About a quarter of those were measured as diffusivities, which we multiplied by our own heat capacities. For 19 oxide and nitride films the median was 0.8 too, but that range was 0.5 to 1.6, and it predicted the changes between one laboratory's films no better than assuming none. In–Zn and In–Ga–Zn oxides read 0.45 to 0.75, and no oxide of Hf or Zr could be checked. Other temperatures are nearly unchecked, and the cold values can be much lower still, as Si₃N₄'s was at 100 K.", "at_300_k_w_per_m_k": 1.07, "along_x_y_and_z_at_300_k_w_per_m_k": [1.35, 0.925, 0.935], "by_temperature_w_per_m_k": {"100 K": 0.518, "150 K": 0.731, "200 K": 0.88, "250 K": 0.988, "300 K": 1.07, "400 K": 1.18, "500 K": 1.25, "600 K": 1.3}}, "dielectric_response": {"method": "Perturbation theory in r²SCAN+rVV10 by our DFT code, on a shifted 2×2×2 mesh, with the ions' part from the harmonic modes at Γ. One soft mode can dominate that part in a cell.", "known_error": "These weren't themselves checked against measurements. In 356 oxide cells both constants were a median 2% above those of a method in VASP, whose static constant erred by about 25% against measured oxides. That one was 1.6 to 1.8 times too high for five of nine films with much La or Zr, and only 0.4 to 0.6 of the four highest measured constants, those of Nb₂O₅, SrTa₂O₆, LaLuO₃ and a bismuth borate.", "electronic_dielectric_constant": 2.35, "static_dielectric_constant": 4.73, "mean_born_charges_e": {"Al": 2.66, "O": -1.65, "Si": 3.27}}, "run_times": ["r²SCAN+rVV10 relaxation, perturbation theory with a field and Allen–Feldman sums in our DFT code (100 atoms): 365 s on 16 vCPUs (AMD EPYC)."]}